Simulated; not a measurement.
{"formula": "Ag2AuZn3", "space_group": "Fmmm", "property": "plasma frequency and Fermi velocity", "method": {"name": "r²SCAN", "program": "The DFT code and BoltzTraP2 26.3.1", "known_error": "In our tests on 28 metals, its plasma frequencies missed the measured ones by 13% in the median and were mostly too high, most of all in the magnets Fe and FeSn, at 1.7 and 2.6 times the measured."}, "notes": ["BoltzTraP2 interpolated the bands from 9882 irreducible k-points. The sums over the Fermi surface are at 300 K, without spin–orbit coupling. The plasma frequency is Drude's, unscreened. All electrons are taken to have one mean free path λ, which isn't calculated. Correlations that make electrons heavier are left out."], "structure": {"cell": {"a": 5.585, "b": 8.845, "c": 15.37}, "sites": [["Ag", "8f", 0.25, 0.25, 0.25], ["Ag", "8g", 0.2449, 0, 0], ["Au", "8i", 0, 0, 0.3351], ["Zn", "8i", 0, 0, 0.1672], ["Zn", "16m", 0, 0.2484, 0.0822]], "relaxed_in": "r²SCAN", "starting_structure": "a calculated one from the Alexandria database"}, "values": {"plasma_frequency_eV": 7.03, "rms_fermi_velocity_1e5_m_per_s": 11.8, "resistivity_times_mean_free_path_1e-16_ohm_m2": 12.2, "lowest_plasma_frequency_eV": 6.6, "highest_plasma_frequency_eV": 7.33, "resistivity_times_mean_free_path_along_best_axis_1e-16_ohm_m2": 11.6, "resistivity_times_mean_free_path_along_worst_axis_1e-16_ohm_m2": 13.6}, "ground_state": {"method": "r²SCAN", "program": "dft", "energy_above_hull_meV_per_atom": 42, "magnetic_order": "none"}, "notes_on_the_results": {"notes": ["The plasma frequency is 7.33 eV along c, 7.13 along b and 6.60 along a, with a root mean square of 7.03. On their own k-mesh, these sums have 0.21 states per eV and atom at the Fermi level.", "The resistivity times λ is 11.6 × 10⁻¹⁶ Ω m² along c, 11.7 along b and 13.6 along a, with a harmonic mean of 12.2."]}, "run_times": {"this_property": ["r²SCAN single point with band energies, 24 runs (12 atoms, 240 k-points): from 12 s (bands at 77 k-points) to 41 s (bands at 945 k-points) on 16 vCPUs, summing to 13 min.", "BoltzTraP2, band interpolation and Boltzmann transport, 4 runs (12 atoms, 6 bands): from 11 s (77 irreducible k-points) to 18 s (1,352 irreducible k-points) on 4 vCPUs (AMD EPYC), summing to 53 s.", "BoltzTraP2, band interpolation and Boltzmann transport, 2 runs (12 atoms, 6 bands): 47 s (3,780 irreducible k-points) and 7.6 min (9,882 irreducible k-points) on 32 vCPUs (AMD EPYC).", "Together these used 7.9 vCPU-hours."]}}